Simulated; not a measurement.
{"material": "amorphous SiO₂/largely crystalline HfO₂ with an oxide layer of 75% Dy and 25% B", "family": "dipole layers between amorphous silica and largely crystalline hafnia", "design": {"dopant": "Dy", "codopant": "B", "share": 25}, "added_cations_1e14_per_cm2": {"B": 1.81, "Dy": 5.44}, "method": "Learned potentials made this structure. NEP89 quenched the two films, and PET-MAD relaxed them, and then, with every mass set to 25 u, melted the middle of the stack at 5000 K, held it at 3200 K for 4.5 ps, cooled it to 1400 K in 9 ps and then to 100 K, and relaxed it. r²SCAN in our DFT code at 500 eV (PAW, Γ point, dipole correction) then relaxed it for up to 12 steps, towards 0.12 eV/Å. Atoms tagged 0 stayed where the potentials put them, and those tagged 2 moved as one body. The undoped stacks' and crystalline oxides' values were calculated beforehand in our DFT code, with the same PAW files. A threshold shift is the vacuum step of a blank, which is the same stack with a layer of HfO₂, less this stack's. The learned potential is poor for open 4f shells, so it melted Y in place of Dy, and only the DFT relaxation tells the two apart. There Dy is trivalent, with its 4f electrons held in the core, so their levels are left out of the gap.", "check_against_measurements": "This method missed its check: for six elements, differences between mean shifts were 0.32 V off, where 0.25 was allowed and predicting no change gives 0.44. That supports a large change's direction, and not its size. The other quantities are unchecked. No measured shift was compared for B. Measured with Dy alone, in other stacks: about −0.25 V from a 1 nm cap, of which an unknown share reached the interface (Van Elshocht et al., Journal of Vacuum Science and Technology B 27, 209, 2009).", "limits": "There is no silicon channel, gate metal or fixed charge, and the layer was put at the interface by hand. The potentials have no explicit long-range electrostatics. PET-MAD's energies favour large dipoles more than r²SCAN's do, so it probably exaggerates differences between layers. The slab's free faces can set its gap. The melt's height is fixed by an assumed volume for each oxide, which the added thickness mostly repeats.", "note": "This is one small glass. Its step scatters from glass to glass by 0.6 to 1.2 V, depending on the layer, so only the mean of many is a prediction. A state's shares are as our DFT code divides it among the atoms, and another division would give other shares.", "caution": "Some of these results are doubtful; see the notes after them.", "zero_of_the_shifts": "The blank only adds HfO₂ to HfO₂, which should shift nothing, yet its vacuum step lies 0.26 ± 0.05 V from that of the stack with no layer, for an unknown cause. So the zero of these shifts is unsure by about that much, and those from the blank were mostly more negative than the measured ones. This layer's mean shift is negative from the blank and positive from the stack with no layer, so the calculation doesn't show which way it moves a threshold.", "threshold_shift_of_all_cells_V": {"mean": -0.259, "standard_error": 0.069, "cells": 128, "mean_from_the_stack_with_no_layer": 0.006}, "r2SCAN": {"vacuum_step_hafnia_less_silica_eV": 0.738, "slab_gap_eV": 2.97, "highest_filled_state_shares": {"Si": 0.0, "O": 0.93, "Hf": 0.06, "B": 0.0, "Dy": 0.01}, "lowest_empty_state_shares": {"Si": 0.34, "O": 0.65, "Hf": 0.0, "B": 0.0, "Dy": 0.0}, "threshold_shift_V": -2.821, "largest_force_left_eV_per_angstrom": 0.081, "dopants": {"B": {"effective_coordination_number": 2.91, "oxygen_bond_angstrom": 1.365, "share_of_its_oxygens_on_Si": 0.33, "share_of_its_oxygens_on_Hf": 0.5}, "Dy": {"effective_coordination_number": 5.1, "oxygen_bond_angstrom": 2.257, "share_of_its_oxygens_on_Si": 0.38, "share_of_its_oxygens_on_Hf": 0.58}}, "Si_O_Si_bridges": 43, "oxygens_on_one_Si": 9, "O_O_bonds": 0}, "structure_from_the_learned_potentials": {"cell_angstrom": [10.5, 10.5, 29.0], "elements": "Si Si Si O O Si O Si O O O O O Si O Si O Si O O O Si O O Si O O O O O Si Si Si O Si Si O Si O O O O Si O Si O O O O O Si Si O O O Si Si O O O Si O O Si O O O O O O O O Hf O O O Hf O O O O O O O O O O O Hf Hf O O O O Hf O Hf Hf Hf Hf Hf O O O O Hf O Hf O Hf Hf O O O O Hf O O Hf O Hf Hf Hf O O Hf Hf O Hf Hf O O O O Hf O O O O O O O O O B O O O O B Dy Dy O O O O O Dy O O Dy O Dy Dy", "tags": "10000010011110101010001000001111110011000001101000111111111011110110100012221221221222211111122111212121121212221121112221122111221221211122122111111111111111111111", "positions_angstrom": [[3.724, 5.95, 11.886], [4.351, 6.326, 8.75], [2.448, 8.462, 7.901], [2.838, 4.144, 6.061], [7.627, 9.33, 5.203], [5.653, 1.527, 7.65], [5.226, 0.648, 8.914], [7.677, 0.293, 5.898], [6.146, 0.677, 6.331], [1.44, 3.858, 14.425], [7.254, 5.261, 13.46], [3.857, 6.162, 10.275], [3.478, 7.475, 12.452], [7.079, 5.138, 6.003], [7.73, 9.835, 11.38], [1.261, 4.443, 6.311], [9.662, 5.864, 14.365], [0.442, 7.311, 6.252], [4.41, 9.129, 10.583], [1.574, 8.473, 6.518], [0.241, 3.421, 5.51], [9.214, 2.897, 5.826], [9.397, 4.409, 9.424], [8.537, 1.519, 5.167], [8.112, 7.9, 5.833], [5.745, 7.101, 8.592], [7.882, 7.853, 7.454], [10.353, 6.924, 7.703], [0.802, 2.754, 12.102], [10.153, 0.332, 11.753], [0.057, 7.838, 9.299], [9.09, 10.291, 10.664], [8.347, 5.011, 10.561], [0.447, 6.406, 9.971], [7.291, 6.694, 8.443], [4.309, 4.074, 6.74], [5.819, 8.716, 12.761], [7.404, 9.095, 12.823], [3.362, 9.729, 8.249], [4.557, 2.524, 7.052], [8.149, 4.062, 5.442], [8.451, 0.153, 7.316], [8.473, 1.536, 8.184], [9.542, 8.898, 9.866], [4.019, 10.361, 9.6], [7.405, 5.312, 7.595], [1.429, 8.594, 9.136], [3.285, 7.091, 7.815], [7.002, 2.208, 8.254], [9.685, 7.836, 5.399], [4.332, 8.838, 12.195], [1.983, 3.492, 12.967], [8.017, 6.494, 9.845], [9.218, 5.448, 11.843], [0.377, 1.063, 14.182], [10.302, 1.622, 12.769], [3.868, 1.162, 12.076], [8.959, 1.038, 9.638], [3.124, 2.27, 13.004], [4.376, 4.826, 8.174], [8.638, 6.146, 13.192], [2.594, 4.828, 12.207], [5.415, 1.438, 12.02], [0.059, 5.302, 8.86], [0.984, 4.418, 7.931], [3.222, 0.91, 10.573], [3.55, 10.167, 12.863], [9.368, 2.627, 7.424], [7.849, 10.019, 14.018], [7.318, 6.586, 5.269], [1.026, 5.926, 5.673], [5.529, 4.662, 5.814], [1.0, 9.984, 19.66], [3.785, 6.434, 22.011], [6.272, 1.187, 23.77], [3.785, 9.933, 22.012], [9.411, 4.66, 18.233], [6.315, 6.434, 21.813], [1.068, 6.43, 21.834], [7.211, 0.804, 18.988], [6.272, 4.685, 23.767], [3.473, 1.18, 23.83], [7.314, 8.5, 19.414], [8.712, 8.181, 23.833], [1.027, 4.68, 23.79], [6.272, 8.19, 23.763], [9.042, 2.927, 22.018], [8.23, 4.466, 16.609], [5.866, 9.929, 19.611], [3.513, 7.431, 17.757], [4.948, 8.131, 20.205], [0.189, 4.732, 20.097], [2.512, 3.696, 18.396], [6.314, 9.94, 21.809], [2.324, 6.431, 23.413], [4.17, 4.252, 15.863], [1.234, 6.55, 19.751], [1.379, 2.752, 19.649], [10.16, 1.178, 22.313], [9.037, 1.404, 18.453], [7.565, 9.932, 23.398], [3.454, 8.96, 16.18], [1.069, 9.932, 21.832], [4.893, 0.269, 15.797], [5.503, 4.666, 20.114], [2.324, 2.929, 23.413], [8.939, 8.101, 16.546], [10.157, 4.678, 22.316], [8.046, 6.116, 18.941], [7.565, 6.431, 23.4], [2.324, 9.931, 23.414], [9.041, 9.929, 22.016], [10.34, 8.165, 20.224], [4.934, 9.472, 17.869], [6.317, 2.93, 21.81], [6.217, 2.808, 19.562], [5.672, 2.954, 17.667], [9.932, 9.981, 18.261], [7.565, 2.928, 23.399], [3.472, 8.181, 23.829], [4.903, 4.683, 22.294], [2.297, 4.074, 16.466], [6.194, 6.545, 19.638], [1.069, 2.925, 21.831], [3.788, 2.932, 22.014], [9.006, 8.035, 18.507], [4.858, 2.299, 16.009], [3.039, 6.194, 19.28], [4.902, 8.185, 22.292], [4.904, 1.183, 22.293], [2.433, 6.293, 16.547], [1.028, 8.182, 23.79], [8.711, 4.678, 23.831], [8.143, 3.228, 19.173], [10.158, 8.181, 22.315], [10.488, 2.816, 18.239], [10.248, 1.176, 20.221], [5.034, 1.224, 20.211], [1.028, 1.182, 23.79], [8.714, 1.177, 23.832], [2.79, 2.004, 16.03], [9.042, 6.43, 22.021], [3.471, 4.682, 23.828], [5.386, 6.554, 17.788], [4.492, 9.753, 16.6], [10.46, 6.564, 18.149], [0.799, 9.054, 15.291], [5.609, 6.473, 14.64], [5.134, 5.412, 12.495], [5.935, 5.82, 13.559], [9.374, 10.068, 15.507], [2.336, 0.058, 14.965], [2.02, 8.465, 18.813], [6.226, 3.02, 14.773], [8.236, 7.678, 12.884], [7.174, 4.023, 10.823], [9.0, 1.521, 16.446], [9.576, 3.414, 15.227], [2.222, 0.968, 19.384], [0.289, 4.64, 16.577], [6.815, 2.919, 12.687], [8.931, 2.43, 13.135], [0.349, 6.946, 15.901], [6.16, 5.112, 16.25]]}, "structure_after_r2SCAN": {"cell_angstrom": [10.5, 10.5, 29.0], "elements": "Si Si Si O O Si O Si O O O O O Si O Si O Si O O O Si O O Si O O O O O Si Si Si O Si Si O Si O O O O Si O Si O O O O O Si Si O O O Si Si O O O Si O O Si O O O O O O O O Hf O O O Hf O O O O O O O O O O O Hf Hf O O O O Hf O Hf Hf Hf Hf Hf O O O O Hf O Hf O Hf Hf O O O O Hf O O Hf O Hf Hf Hf O O Hf Hf O Hf Hf O O O O Hf O O O O O O O O O B O O O O B Dy Dy O O O O O Dy O O Dy O Dy Dy", "tags": "10000010011110101010001000001111110011000001101000111111111011110110100012221221221222211111122111212121121212221121112221122111221221211122122111111111111111111111", "positions_angstrom": [[3.676, 5.944, 11.878], [4.351, 6.326, 8.75], [2.448, 8.462, 7.901], [2.838, 4.144, 6.061], [7.627, 9.33, 5.203], [5.653, 1.527, 7.65], [5.212, 0.655, 8.91], [7.677, 0.293, 5.898], [6.146, 0.677, 6.331], [1.339, 3.955, 14.357], [7.211, 5.269, 13.366], [3.859, 6.168, 10.269], [3.416, 7.478, 12.423], [7.079, 5.138, 6.003], [7.664, 9.846, 11.32], [1.261, 4.443, 6.311], [9.587, 5.968, 14.337], [0.442, 7.311, 6.252], [4.368, 9.142, 10.576], [1.574, 8.473, 6.518], [0.241, 3.421, 5.51], [9.214, 2.897, 5.826], [9.396, 4.381, 9.438], [8.537, 1.519, 5.167], [8.112, 7.9, 5.833], [5.745, 7.101, 8.592], [7.882, 7.853, 7.454], [10.353, 6.924, 7.703], [0.68, 2.811, 12.044], [10.089, 0.359, 11.769], [0.055, 7.828, 9.317], [9.056, 10.297, 10.671], [8.327, 5.01, 10.556], [0.452, 6.391, 9.975], [7.291, 6.694, 8.443], [4.309, 4.074, 6.74], [5.75, 8.747, 12.749], [7.34, 9.109, 12.775], [3.362, 9.729, 8.249], [4.557, 2.524, 7.052], [8.149, 4.062, 5.442], [8.451, 0.153, 7.316], [8.473, 1.536, 8.184], [9.558, 8.904, 9.887], [3.995, 10.377, 9.6], [7.405, 5.312, 7.595], [1.431, 8.571, 9.133], [3.285, 7.091, 7.815], [7.002, 2.208, 8.254], [9.685, 7.836, 5.399], [4.263, 8.852, 12.19], [1.868, 3.529, 12.918], [8.058, 6.502, 9.816], [9.206, 5.448, 11.827], [0.277, 1.186, 14.17], [10.191, 1.687, 12.752], [3.756, 1.172, 12.048], [8.957, 1.035, 9.625], [2.972, 2.264, 12.962], [4.376, 4.826, 8.174], [8.579, 6.18, 13.146], [2.523, 4.824, 12.116], [5.297, 1.466, 11.984], [0.06, 5.273, 8.89], [0.984, 4.418, 7.931], [3.144, 0.917, 10.524], [3.456, 10.176, 12.824], [9.368, 2.627, 7.424], [7.815, 10.03, 13.954], [7.318, 6.586, 5.269], [1.026, 5.926, 5.673], [5.529, 4.662, 5.814], [0.88, 10.144, 19.624], [3.683, 6.593, 21.97], [6.17, 1.347, 23.729], [3.683, 10.093, 21.971], [9.306, 4.799, 18.178], [6.213, 6.594, 21.772], [0.966, 6.589, 21.793], [7.098, 0.959, 18.934], [6.169, 4.845, 23.726], [3.371, 1.339, 23.789], [7.215, 8.649, 19.376], [8.61, 8.341, 23.792], [0.925, 4.84, 23.749], [6.17, 8.35, 23.722], [8.94, 3.086, 21.977], [8.124, 4.554, 16.554], [5.763, 10.087, 19.579], [3.392, 7.581, 17.757], [4.838, 8.287, 20.157], [0.067, 4.886, 20.04], [2.394, 3.85, 18.356], [6.212, 10.1, 21.768], [2.222, 6.59, 23.372], [4.08, 4.383, 15.844], [1.101, 6.709, 19.72], [1.254, 2.906, 19.606], [10.057, 1.338, 22.272], [8.925, 1.549, 18.405], [7.463, 10.091, 23.357], [3.317, 9.096, 16.171], [0.967, 10.091, 21.791], [4.731, 0.406, 15.745], [5.416, 4.823, 20.061], [2.222, 3.089, 23.372], [8.848, 8.231, 16.491], [10.054, 4.838, 22.275], [7.918, 6.261, 18.829], [7.463, 6.591, 23.359], [2.222, 10.09, 23.373], [8.939, 10.089, 21.975], [10.205, 8.324, 20.174], [4.842, 9.633, 17.826], [6.214, 3.089, 21.769], [6.124, 2.959, 19.536], [5.597, 3.13, 17.621], [9.821, 10.127, 18.196], [7.462, 3.088, 23.358], [3.37, 8.34, 23.788], [4.801, 4.843, 22.253], [2.188, 4.222, 16.432], [6.104, 6.716, 19.622], [0.967, 3.085, 21.79], [3.685, 3.092, 21.973], [8.9, 8.178, 18.457], [4.747, 2.447, 15.982], [2.901, 6.343, 19.259], [4.8, 8.344, 22.251], [4.802, 1.343, 22.252], [2.331, 6.431, 16.522], [0.926, 8.342, 23.749], [8.609, 4.838, 23.79], [8.046, 3.376, 19.13], [10.056, 8.341, 22.274], [10.381, 2.958, 18.178], [10.128, 1.331, 20.168], [4.933, 1.381, 20.164], [0.926, 1.342, 23.749], [8.612, 1.337, 23.791], [2.674, 2.152, 15.99], [8.94, 6.59, 21.98], [3.369, 4.842, 23.787], [5.256, 6.72, 17.787], [4.358, 9.896, 16.574], [10.353, 6.713, 18.092], [0.713, 9.19, 15.256], [5.63, 6.495, 14.631], [5.049, 5.382, 12.532], [5.903, 5.805, 13.563], [9.294, 10.185, 15.503], [2.251, 0.197, 14.944], [1.899, 8.62, 18.789], [6.083, 3.094, 14.692], [8.15, 7.685, 12.759], [7.104, 4.074, 10.761], [8.894, 1.655, 16.397], [9.466, 3.516, 15.201], [2.095, 1.126, 19.344], [0.183, 4.77, 16.52], [6.701, 2.959, 12.648], [8.804, 2.472, 13.071], [0.26, 7.082, 15.862], [6.047, 5.243, 16.367]]}, "notes_on_the_results": {"known_limit": "Where our DFT code holds a lanthanide's 4f shell in the core, it uses pslibrary's PAW files with an added f projector. That projector was set by agreement with VASP, so a repeat in VASP isn't wholly independent. "}, "run_times": ["melt and quench of 2 cells with the learned potential PET-MAD, 64 runs (164 atoms): 3,274 to 5,510 s each on 4 vCPUs (AMD EPYC).", "r²SCAN relaxation in our DFT code, 128 runs (164 atoms): 138 to 979 s each on 16 vCPUs (AMD EPYC, Intel Xeon).", "HSE06 single point in our DFT code, 4 runs (164 atoms): 504 to 807 s each on 16 vCPUs (AMD EPYC)."]}